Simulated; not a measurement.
{"formula": "K3Cu2Cl9", "space_group": "P-3m1", "property": "relaxed structure and formation energy", "method": {"name": "r²SCAN", "program": "dft", "known_error": "On oxides and halides in our tests, it missed measured formation enthalpies by 0.07 eV per atom and volumes by 1% on average. Its competing phases and elements may have used any of our builds. Put on one zero, their energies agreed within 0.13 meV per atom in nine of ten, but about one magnetic run in fifty ended in another state."}, "notes": ["A learned potential took the relaxation's first steps, and DFT finished it. No distortion of lower symmetry was looked for, except any that an order of spins or orbitals brings, so the crystal may be unstable against one.", "The hull is built from a list of measured and predicted phases of these elements, in the same method. Most of those were relaxed by a learned potential and then loosely by DFT, which in a few left the potential's cell as it was.", "In our tests the cohesive energies of 22 transition metals missed by 0.4 eV per atom on average, and a compound carries its elements' errors in proportion.", "A label such as K1 counts that element's sites, in the structure's order.", "The formation energy is relative to bcc K, fcc Cu and Cl₂ molecules.", "Our list of phases has no other structure of this formula, so none was compared.", "r²SCAN can choose the wrong magnetic order, or give one to a crystal that really has none."], "caution": "Some of these results are doubtful; see the notes after them.", "structure": {"cell": {"a": 6.796, "c": 8.394}, "sites": [["K", "1a", 0, 0, 0], ["K", "2d", "1/3", "2/3", 0.3467], ["Cu", "2d", "1/3", "2/3", 0.8288], ["Cl", "3e", 0.5, 0, 0], ["Cl", "6i", 0.1725, 0.8275, 0.6785]], "relaxed_in": "r²SCAN", "before_relaxation": {"source": "a calculated one from the Alexandria database", "space_group": "P-3m1", "cell": {"a": 6.825, "c": 8.572}, "sites": [["K", "1a", 0, 0, 0], ["K", "2d", "1/3", "2/3", 0.351], ["Cu", "2d", "1/3", "2/3", 0.832], ["Cl", "3e", 0.5, 0, 0], ["Cl", "6i", 0.1708, 0.8292, 0.6834]]}}, "values": {"formation_energy_eV_per_atom": -1.282, "energy_above_hull_meV_per_atom": 39, "cohesive_energy_eV_per_atom": 2.85, "band_gap_eV": 0.26, "gap_is_direct": false, "least_direct_gap_eV": 0.35, "density_g_per_cm3": 2.79, "volume_Å3_per_atom": 23.98, "magnetic_order": "antiferromagnetic", "kind_of_order_is_decided_in_this_method": true, "net_moment_μB_per_formula_unit": 0.0, "dimensions_of_bonding": 3, "is_polar": false, "nearest_neighbours_Å": {"Cu–Cl": 2.28, "K–Cl": 3.37}, "neighbours": {"K1": "12 Cl (6 at 3.38 and 6 at 3.40 Å) [KCl₁₂ cuboctahedron]", "K2": "12 Cl (3 at 3.37, 6 at 3.41 and 3 at 3.51 Å) [KCl₁₂ cuboctahedron]", "Cu": "6 Cl (3 at 2.28 and 3 at 2.43 Å) [CuCl₆ octahedron]", "Cl1": "2 Cu at 2.43 Å (180° apart) and 4 K (2 at 3.40 and 2 at 3.51 Å)", "Cl2": "1 Cu at 2.28 Å and 4 K (1 at 3.37, 1 at 3.38 and 2 at 3.41 Å)"}, "lowest_mixture_of_other_formulas": [{"formula": "KCuCl3", "space_group": "P2_1/c", "share_of_atoms": 0.714, "formation_energy_eV_per_atom": -1.368, "structure_is_from": "the Materials Project"}, {"formula": "KCl3", "space_group": "Pnma", "share_of_atoms": 0.286, "formation_energy_eV_per_atom": -1.2, "structure_is_from": "our own calculations"}], "energy_above_that_mixture_meV_per_atom": 39}, "notes_on_the_results": {"notes": ["Through its 6 Cl, Cu shares corners with 3 Cu (Cu–Cl–Cu 180°). That count leaves out K.", "The relaxed crystal is itself among the listed phases, one from Alexandria.", "The band gap is indirect, from A to L. The least direct gap lies at L.", "Without a U, the gap in r²SCAN of a compound with moments on an open d shell can be several times too narrow."]}, "run_times": {"relaxation_and_ground_state": ["The learned potential PET-MAD, first guess at the structure, which DFT may not use (14 atoms): 12 s on 4 vCPUs (AMD EPYC).", "r²SCAN single point, 8 runs (14 atoms): from 9 s (72 k-points, light settings) to 34 s (36 k-points, spin-polarised, light settings) on 4 vCPUs, summing to 2.4 min.", "r²SCAN single point, 9 runs (spin-polarised): from 5 s to 26 s (both of those: 28 atoms, 36 k-points, light settings) on 16 vCPUs, summing to 2.3 min.", "r²SCAN relaxation, 3 runs (14 atoms, spin-polarised, 5 steps): from 9 s (72 k-points) to 20 s (144 k-points) on 16 vCPUs, summing to 40 s.", "r²SCAN single point with band energies, 3 runs (14 atoms, 144 k-points, spin-polarised): from 11 s (bands at 30 k-points) to 27 s (bands at 36 k-points) on 16 vCPUs, summing to 60 s.", "Together these used 74 vCPU-minutes."]}}